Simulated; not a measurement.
{"formula": "Sr5Ca2Sn3N2", "space_group": "Cmmm", "property": "electric field gradients and quadrupole couplings", "method": {"name": "r²SCAN", "program": "dft", "known_error": "In our tests on 74 crystals, 83 quadrupole couplings of various elements lay typically 10% from the measured ones, and within 25% four times in five, though small ones can be far off."}, "notes": ["The gradients are for atoms at rest. Vzz is the tensor's principal value of largest size. A coupling is the size of eQVzz/h, for the isotope's tabulated quadrupole moment Q (Stone, IAEA, INDC(NDS)-0833, 2021). A site's number counts its element's sites in the structure's order.", "Spin–orbit coupling is left out, which can move the gradients at and beside Sn. In our tests it moved some heavy elements' by next to nothing, and Bi's in Bi₂Se₃ by over half."], "caution": "The crystal's structure or ground state is in some doubt; see the notes after the results.", "structure": {"cell": {"a": 4.876, "b": 25.664, "c": 5.291}, "sites": [["Sr", "2a", 0, 0, 0], ["Sr", "4i", 0, 0.198, 0], ["Sr", "4j", 0, 0.0965, 0.5], ["Ca", "4i", 0, 0.4036, 0], ["Sn", "2c", 0.5, 0, 0.5], ["Sn", "4j", 0, 0.2887, 0.5], ["N", "4i", 0, 0.1038, 0]], "relaxed_in": "r²SCAN", "starting_structure": "a calculated one from the Open Quantum Materials Database"}, "values": {"sites": {"Sr1": {"Vzz_1e21_V_per_m2": -12.1, "asymmetry": 0.1, "isotope": "87Sr", "quadrupole_coupling_size_MHz": 89.4, "highest_NQR_line_MHz": 14.9}, "Sr2": {"Vzz_1e21_V_per_m2": -8.65, "asymmetry": 0.23, "isotope": "87Sr", "quadrupole_coupling_size_MHz": 63.8, "highest_NQR_line_MHz": 10.6}, "Sr3": {"Vzz_1e21_V_per_m2": -15.7, "asymmetry": 0.14, "isotope": "87Sr", "quadrupole_coupling_size_MHz": 116, "highest_NQR_line_MHz": 19.2}, "Ca": {"Vzz_1e21_V_per_m2": -9.59, "asymmetry": 0.01, "isotope": "43Ca", "quadrupole_coupling_size_MHz": 9.46, "highest_NQR_line_MHz": 2.03}, "Sn1": {"Vzz_1e21_V_per_m2": -6.74, "asymmetry": 0.33}, "Sn2": {"Vzz_1e21_V_per_m2": -26.8, "asymmetry": 0.34}, "N": {"Vzz_1e21_V_per_m2": -0.98, "asymmetry": 0.1, "Vzz_axis": "along b (towards a neighbouring Sr)", "isotope": "14N", "quadrupole_coupling_size_MHz": 0.486, "highest_NQR_line_MHz": 0.377}}}, "ground_state": {"method": "r²SCAN", "program": "dft", "energy_above_hull_meV_per_atom": 5, "magnetic_order": "none"}, "notes_on_the_results": {"notes": ["By Löwdin's projections, N's p orbital along the axis of Vzz holds 1.44 electrons, and the two across it 1.42 each on average. These counts move charge from anions to cations, so they compare only between sites with like neighbours, and to about 0.03 electron. In our tests an imbalance of under 0.2 electron followed the gradient poorly.", "At Sr1, Sr2, Sr3, Ca, Sn1 and Sn2, a coarser mesh of k-points may change the gradient by up to a quarter, or by 0.04 × 10²¹ V/m² where it is small.", "The remaining notes are on the crystal's structure and ground state.", "The ground state's bands, in r²SCAN, touch or overlap only slightly, and that functional can close a real gap."]}, "run_times": {"this_property": ["r²SCAN single point with electric field gradients, 2 runs (12 atoms): 10 s (320 k-points) and 17 s (640 k-points) on 16 vCPUs (AMD EPYC).", "r²SCAN single point (12 atoms, 320 k-points): 20 s on 16 vCPUs (Intel Xeon).", "Together these used 13 vCPU-minutes."]}}